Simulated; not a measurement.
{"material": "Y₅Sn₃ on InAs(001)", "family": "metallic compounds on III–V and II–VI semiconductors", "design": {"semiconductor": "InAs", "face": "(001)", "contact": "Y5Sn3"}, "name": "Y₅Sn₃ on InAs(001)", "semiconductor": "InAs", "semiconductor_face": "(001)", "contact": "Y5Sn3", "contact_structure": "relaxed from COD 1527516", "contact_space_group": "P6_3/mcm", "spin": "none, so any magnetic order is left out", "terminating_element": null, "segregated_element": null, "method": "Periodic cells of alternating semiconductor and contact, each with two interfaces and its own orientation of the contact, which takes the strain. The learned potential PET-MAD chose each cell's endings and arrangement. Our DFT code then relaxed all but the semiconductor's middle in r²SCAN (PAW, 480 eV). A barrier joins r²SCAN's Fermi level to the bulk's HSE06 band edges through the electrostatic potential in that middle, with spin–orbit coupling in the valence edge. It and the interface energy are means of the cell's two interfaces. The interface energy is against the bulk semiconductor and the strained contact, whose strain energy is the learned potential's, at the chemical potentials given, which are in the middle of any range that is left free, and against the pure element for any added atoms. That with no reservoir has each cell at the potentials that favour it least, of those that the two crystals allow. A relaxation has settled once its forces are under 0.12 eV/Å and the next step promises under 0.03 eV, or once they are under 0.35 eV/Å and two steps have gained under 0.03 eV.", "check_against_measurements": {"summary": "This method failed its comparison with measurements on such contacts. Against 47 published barriers of cleanly laid contacts on III–V crystals, nearly all pure metals and two on an antimony-covered face, it was 0.30 eV off (root mean square), and 0.19 eV too low on average. The difference between two contacts on one crystal was 0.22 eV off, which is worse than the 0.17 eV of predicting none, though the difference between two semiconductors under one metal did beat that. These compounds, the ordered alloys and interface energies are unchecked. So these values are this method's, and aren't known to be a real contact's.", "properties": {}}, "notes": ["arsenic's chemical potential is against its layers as r²SCAN relaxed them, which lie much further apart than in grey arsenic", "every interface is clean and at 0 K; the search lets the outer 3 to 4 Å of each crystal mix, which for a reactive metal can take up most or all of the contact, as that may be only 11 Å thick", "the search is short and can miss the lowest arrangement, and the barriers have no image lowering or band bending", "the k-mesh is shifted to leave out the zone's centre, so states at a band's very edge aren't sampled; a negative barrier means that the Fermi level lies in the band, and its size is rough", "VASP supplied the band edges' small steps from the k-mesh to the true extrema, and the spin–orbit shift"], "caution": "Some of these results are doubtful; see the notes after them.", "electron_barrier_eV": -0.49, "hole_barrier_eV": 0.74, "hse06_band_gap_eV": 0.25, "interface_energy_J_per_m2": -1.07, "interface_energy_with_no_reservoir_J_per_m2": -0.16, "values_are": "means over the cells", "cells_without_a_result": 0, "barrier_standard_error_eV": 0.14, "barrier_standard_error_is": "from the 0.14 eV by which such a contact's cells usually scatter", "chemical_potentials_against_the_elements_eV": {"In": -0.39, "As": -0.39, "Y": -0.75, "Sn": -1.25}, "cells": [{"contact_face": "(10-10)", "contact_strains_percent": [-1.7, -3.6], "area_angstrom2": 111.9, "formula": "As57In48Sn16Y39", "electron_barrier_eV": -0.49, "hole_barrier_eV": 0.74, "interface_energy_J_per_m2": -1.07, "rough_electron_barriers_at_the_semiconductors_upper_and_lower_faces_from_the_field_in_its_middle_eV": [-0.59, -0.39], "k_mesh": [4, 2, 1], "largest_force_eV_per_angstrom": 0.077, "relaxation_settled": true, "thickest_mixed_layer_angstrom": 5.0, "contact_atoms": 55, "contact_atoms_over_3.6_angstrom_from_the_semiconductors": 22, "structure_from_the_learned_potential": {"lattice_angstrom": [[8.638, 0.0, 0.0], [0.0, 12.957, 0.0], [2.727, 2.942, 39.867]], "species": ["Sn", "Sn", "Y", "Sn", "Y", "Sn", "Y", "Y", "As", "As", "Y", "In", "Y", "Y", "Y", "As", "Y", "As", "Y", "As", "As", "As", "As", "As", "Y", "As", "Y", "In", "In", "In", "In", "As", "As", "In", "As", "In", "In", "In", "In", "In", "In", "As", "As", "As", "As", "As", "As", "In", "In", "In", "In", "In", "In", "As", "As", "As", "As", "As", "As", "In", "In", "In", "In", "In", "In", "As", "As", "As", "As", "As", "As", "In", "In", "In", "In", "In", "In", "As", "As", "As", "As", "As", "As", "In", "In", "In", "In", "In", "In", "As", "As", "As", "As", "As", "As", "In", "In", "In", "In", "In", "In", "As", "As", "As", "As", "As", "As", "In", "In", "In", "In", "In", "In", "Y", "As", "As", "As", "As", "Y", "Y", "Y", "As", "As", "Y", "Y", "Y", "As", "As", "Y", "Y", "Sn", "Sn", "Y", "Sn", "Y", "Sn", "Y", "Y", "Y", "Y", "Y", "Y", "Y", "Y", "Sn", "Sn", "Sn", "Sn", "Sn", "Sn", "Sn", "Sn", "Y", "Y", "Y", "Y", "Y", "Y", "Y", "Y"], "cartesian_positions_angstrom": [[6.321, 12.457, -16.729], [8.012, 9.749, -16.682], [4.829, 9.579, -16.651], [8.181, 3.174, -16.468], [0.662, 6.479, -16.487], [6.171, 6.518, -16.426], [5.09, 3.238, -16.362], [0.795, 12.791, -16.416], [3.166, 1.251, -16.392], [2.842, 4.828, -16.224], [1.562, 9.714, -14.466], [7.203, 1.434, -14.334], [2.012, 2.757, -14.263], [3.8, 6.587, -14.195], [4.55, 12.671, -14.162], [4.271, 9.599, -13.886], [7.27, 4.877, -13.765], [0.853, 6.88, -13.758], [6.982, 8.583, -13.766], [1.82, 12.571, -13.708], [4.899, 3.014, -13.422], [8.651, 2.931, -12.18], [0.097, 10.015, -12.053], [5.905, 6.668, -11.961], [8.331, 12.837, -11.865], [5.627, 11.59, -11.57], [2.836, 10.813, -11.344], [3.374, 5.787, -11.035], [0.181, 6.394, -10.998], [6.192, 2.994, -10.836], [6.596, 9.032, -10.42], [2.455, 8.327, -10.015], [2.003, 0.277, -9.933], [1.743, 3.133, -9.98], [6.253, 0.357, -9.858], [4.53, 4.317, -8.635], [0.221, 8.536, -8.469], [8.045, 4.346, -8.509], [4.479, 8.601, -8.369], [8.569, 12.944, -8.265], [4.1, 0.079, -8.259], [4.306, 2.283, -6.886], [4.382, 6.412, -6.912], [4.323, 10.799, -6.896], [-0.036, 2.203, -6.876], [-0.007, 6.425, -6.894], [0.001, 10.705, -6.91], [6.478, 10.797, -5.344], [6.478, 2.16, -5.344], [6.478, 6.478, -5.344], [2.16, 10.797, -5.344], [2.16, 2.16, -5.344], [2.16, 6.478, -5.344], [6.478, 0.0, -3.818], [6.478, 4.319, -3.818], [6.478, 8.638, -3.818], [2.16, 0.0, -3.818], [2.16, 4.319, -3.818], [2.16, 8.638, -3.818], [0.0, 8.638, -2.29], [0.0, 0.0, -2.29], [0.0, 4.319, -2.29], [4.319, 8.638, -2.29], [4.319, 0.0, -2.29], [4.319, 4.319, -2.29], [0.0, 10.797, -0.764], [0.0, 2.16, -0.764], [0.0, 6.478, -0.764], [4.319, 10.797, -0.764], [4.319, 2.16, -0.764], [4.319, 6.478, -0.764], [2.16, 6.478, 0.764], [2.16, 10.797, 0.764], [2.16, 2.16, 0.764], [6.478, 6.478, 0.764], [6.478, 10.797, 0.764], [6.478, 2.16, 0.764], [2.16, 8.638, 2.29], [2.16, 0.0, 2.29], [2.16, 4.319, 2.29], [6.478, 8.638, 2.29], [6.478, 0.0, 2.29], [6.478, 4.319, 2.29], [4.319, 4.319, 3.818], [4.319, 8.638, 3.818], [4.319, 0.0, 3.818], [0.0, 4.319, 3.818], [0.0, 8.638, 3.818], [0.0, 0.0, 3.818], [4.319, 6.478, 5.344], [4.319, 10.797, 5.344], [4.319, 2.16, 5.344], [0.0, 6.478, 5.344], [0.0, 10.797, 5.344], [0.0, 2.16, 5.344], [6.499, 2.076, 6.892], [6.496, 6.446, 6.819], [6.456, 10.766, 6.855], [2.126, 2.208, 6.84], [2.147, 6.567, 6.841], [2.191, 10.742, 6.892], [1.953, 4.396, 8.324], [6.608, 4.29, 8.347], [1.955, 0.014, 8.331], [2.436, 8.623, 8.536], [6.707, 8.631, 8.481], [6.313, 12.841, 8.576], [4.272, 4.722, 9.405], [4.606, 7.568, 9.904], [3.973, 0.357, 9.914], [8.574, 5.265, 9.928], [8.615, 12.44, 10.009], [0.347, 8.462, 10.174], [6.265, 10.368, 10.754], [4.026, 2.773, 11.202], [8.436, 1.67, 11.631], [4.064, 11.804, 12.16], [5.932, 8.127, 12.436], [5.137, 5.237, 12.541], [5.83, 1.327, 12.732], [8.438, 6.731, 12.815], [7.69, 4.035, 12.711], [2.514, 6.221, 12.866], [3.264, 9.039, 12.914], [1.892, 3.312, 12.923], [0.533, 12.471, 13.238], [1.402, 10.332, 14.855], [1.685, 1.33, 15.04], [3.612, 12.162, 15.098], [7.487, 9.41, 15.185], [4.729, 3.242, 15.247], [6.649, 12.605, 15.27], [7.899, 2.854, 15.326], [6.437, 6.026, 15.457], [3.23, 6.092, 15.561], [4.587, 9.022, 15.672], [0.322, 12.511, 17.116], [0.131, 6.043, 17.431], [2.412, 2.836, 17.331], [2.27, 9.275, 17.405], [5.623, 1.217, 17.863], [5.569, 7.651, 18.214], [5.606, 4.441, 18.128], [5.613, 10.908, 17.963], [3.016, 12.506, 18.367], [2.914, 6.046, 18.603], [8.262, 2.832, 18.407], [8.169, 9.272, 18.465], [3.924, 2.791, 20.213], [3.866, 9.33, 20.25], [7.254, 12.555, 20.107], [7.332, 6.036, 20.272], [1.315, 4.413, 20.768], [1.214, 10.918, 20.596], [1.302, 1.173, 20.455], [1.257, 7.694, 20.784], [4.471, 12.536, 21.254], [4.602, 6.012, 21.534], [6.716, 2.782, 21.248], [6.625, 9.269, 21.424]]}, "structure_relaxed_in_r2scan": {"lattice_angstrom": [[8.638, 0.0, 0.0], [0.0, 12.957, 0.0], [2.726, 2.917, 39.833]], "species": ["Sn", "Sn", "Y", "Sn", "Y", "Sn", "Y", "Y", "As", "As", "Y", "In", "Y", "Y", "Y", "As", "Y", "As", "Y", "As", "As", "As", "As", "As", "Y", "As", "Y", "In", "In", "In", "In", "As", "As", "In", "As", "In", "In", "In", "In", "In", "In", "As", "As", "As", "As", "As", "As", "In", "In", "In", "In", "In", "In", "As", "As", "As", "As", "As", "As", "In", "In", "In", "In", "In", "In", "As", "As", "As", "As", "As", "As", "In", "In", "In", "In", "In", "In", "As", "As", "As", "As", "As", "As", "In", "In", "In", "In", "In", "In", "As", "As", "As", "As", "As", "As", "In", "In", "In", "In", "In", "In", "As", "As", "As", "As", "As", "As", "In", "In", "In", "In", "In", "In", "Y", "As", "As", "As", "As", "Y", "Y", "Y", "As", "As", "Y", "Y", "Y", "As", "As", "Y", "Y", "Sn", "Sn", "Y", "Sn", "Y", "Sn", "Y", "Y", "Y", "Y", "Y", "Y", "Y", "Y", "Sn", "Sn", "Sn", "Sn", "Sn", "Sn", "Sn", "Sn", "Y", "Y", "Y", "Y", "Y", "Y", "Y", "Y"], "cartesian_positions_angstrom": [[6.301, 12.61, -16.762], [8.038, 9.684, -16.674], [4.886, 9.611, -16.641], [8.185, 3.217, -16.481], [0.705, 6.518, -16.482], [6.217, 6.513, -16.436], [5.075, 3.184, -16.365], [0.737, 12.819, -16.384], [3.1, 1.245, -16.378], [2.872, 4.816, -16.183], [1.614, 9.732, -14.547], [7.234, 1.463, -14.38], [2.032, 2.74, -14.261], [3.807, 6.7, -14.291], [4.522, 12.68, -14.231], [4.325, 9.651, -13.894], [7.277, 4.903, -13.725], [0.871, 6.902, -13.738], [7.037, 8.592, -13.78], [1.816, 12.572, -13.693], [4.966, 2.881, -13.406], [8.687, 2.908, -12.182], [0.161, 10.026, -12.095], [5.814, 6.676, -11.974], [8.31, 12.844, -11.892], [5.646, 11.67, -11.6], [2.853, 10.83, -11.389], [3.096, 5.982, -11.185], [-0.058, 6.378, -10.955], [6.262, 3.106, -10.734], [6.613, 9.05, -10.442], [2.474, 8.406, -9.985], [2.034, 0.272, -9.923], [1.862, 3.052, -10.129], [6.258, 0.41, -9.838], [4.294, 4.317, -8.689], [0.206, 8.481, -8.525], [8.424, 4.317, -8.518], [4.541, 8.626, -8.408], [8.569, 12.937, -8.295], [4.128, 0.087, -8.239], [4.301, 2.304, -6.857], [4.37, 6.414, -6.929], [4.324, 10.798, -6.872], [-0.041, 2.18, -6.837], [0.006, 6.411, -6.86], [-0.002, 10.683, -6.925], [6.478, 10.797, -5.344], [6.478, 2.16, -5.344], [6.478, 6.478, -5.344], [2.16, 10.797, -5.344], [2.16, 2.16, -5.344], [2.16, 6.478, -5.344], [6.478, 0.0, -3.818], [6.478, 4.319, -3.818], [6.478, 8.638, -3.818], [2.16, 0.0, -3.818], [2.16, 4.319, -3.818], [2.16, 8.638, -3.818], [0.0, 8.638, -2.29], [0.0, 0.0, -2.29], [0.0, 4.319, -2.29], [4.319, 8.638, -2.29], [4.319, 0.0, -2.29], [4.319, 4.319, -2.29], [0.0, 10.797, -0.764], [0.0, 2.16, -0.764], [0.0, 6.478, -0.764], [4.319, 10.797, -0.764], [4.319, 2.16, -0.764], [4.319, 6.478, -0.764], [2.16, 6.478, 0.764], [2.16, 10.797, 0.764], [2.16, 2.16, 0.764], [6.478, 6.478, 0.764], [6.478, 10.797, 0.764], [6.478, 2.16, 0.764], [2.16, 8.638, 2.29], [2.16, 0.0, 2.29], [2.16, 4.319, 2.29], [6.478, 8.638, 2.29], [6.478, 0.0, 2.29], [6.478, 4.319, 2.29], [4.319, 4.319, 3.818], [4.319, 8.638, 3.818], [4.319, 0.0, 3.818], [0.0, 4.319, 3.818], [0.0, 8.638, 3.818], [0.0, 0.0, 3.818], [4.319, 6.478, 5.344], [4.319, 10.797, 5.344], [4.319, 2.16, 5.344], [0.0, 6.478, 5.344], [0.0, 10.797, 5.344], [0.0, 2.16, 5.344], [6.496, 2.082, 6.902], [6.502, 6.448, 6.846], [6.451, 10.757, 6.884], [2.127, 2.203, 6.861], [2.143, 6.538, 6.862], [2.197, 10.732, 6.915], [1.942, 4.377, 8.344], [6.631, 4.286, 8.355], [1.965, 0.004, 8.344], [2.397, 8.603, 8.529], [6.721, 8.628, 8.498], [6.298, 12.862, 8.558], [4.281, 4.747, 9.407], [4.57, 7.583, 9.93], [3.972, 0.379, 9.964], [8.576, 5.326, 9.951], [8.589, 12.474, 10.006], [0.363, 8.504, 10.276], [6.24, 10.419, 10.742], [4.008, 2.814, 11.21], [8.437, 1.707, 11.61], [4.088, 11.838, 12.202], [5.955, 8.151, 12.456], [5.153, 5.254, 12.546], [5.83, 1.389, 12.77], [8.456, 6.674, 12.88], [7.691, 3.986, 12.735], [2.541, 6.24, 12.84], [3.27, 9.049, 12.926], [1.93, 3.324, 13.063], [0.546, 12.478, 13.193], [1.386, 10.35, 14.842], [1.597, 1.294, 15.048], [3.597, 12.203, 15.152], [7.502, 9.365, 15.196], [4.712, 3.19, 15.24], [6.645, 12.572, 15.262], [7.871, 2.908, 15.385], [6.482, 6.02, 15.432], [3.288, 6.087, 15.548], [4.588, 9.12, 15.666], [0.332, 12.524, 17.105], [0.155, 5.988, 17.423], [2.409, 2.854, 17.271], [2.26, 9.307, 17.384], [5.616, 1.202, 17.842], [5.571, 7.647, 18.17], [5.62, 4.44, 18.083], [5.654, 10.9, 17.945], [3.018, 12.467, 18.377], [2.932, 6.038, 18.598], [8.265, 2.809, 18.429], [8.183, 9.239, 18.486], [3.925, 2.79, 20.168], [3.881, 9.332, 20.216], [7.267, 12.561, 20.076], [7.329, 6.028, 20.247], [1.317, 4.404, 20.747], [1.217, 10.916, 20.616], [1.328, 1.169, 20.47], [1.272, 7.688, 20.771], [4.482, 12.494, 21.244], [4.619, 6.018, 21.528], [6.689, 2.786, 21.243], [6.62, 9.268, 21.448]]}}], "notes_on_the_results": {"notes": ["in cell 1 the two interfaces together are rich in the semiconductor's anions, as the search could choose among a face's endings and add atoms; a real contact with fewer to draw on could have another barrier", "at electron barriers under 0.11 eV the Fermi level is inside r²SCAN's own conduction band, whose electrons may hold the barrier up", "in its cell the two crystals have mixed, so the interface isn't abrupt: the barrier there is that of the mixed layer found, and not of the contact's own crystal and face, and the interface energy includes the heat of that reaction, as far as this thin cell and short search let it go", "the search could add or remove atoms at the chemical potentials given, as if from a reservoir, and the interface energy includes what that gained; had the two crystals been their only source, with pure elements left over, the same cells would give −0.16 J/m², or less if those elements reacted in turn"]}, "run_times": ["structure search with the learned potential PET-MAD (160 atoms): 649 s on 16 vCPUs (Intel Xeon).", "r²SCAN relaxation in our DFT code (160 atoms): 161 s on 60 vCPUs (AMD EPYC).", "r²SCAN single point in our DFT code (160 atoms): 243 s on 60 vCPUs (AMD EPYC)."]}